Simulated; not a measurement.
{"formula": "GdLu3S6", "space_group": "P2_1/m", "property": "lattice thermal conductivity", "of": {"temperature_K": 300}, "method": {"name": "the phonons' Boltzmann equation with three-phonon, four-phonon and isotope scattering but none by spins, and wave-like tunnelling between branches, on forces from r²SCAN", "program": "The DFT code, phono3py 4.13 and FourPhonon 1.3, with our own scripts for the force constants", "known_error": "In our test of r²SCAN near 300 K on 44 crystals that are bonded in three dimensions, it lay typically 13% above single crystals' measured values and 50% above polycrystals', and one in ten was off by a factor of 2. None of those was a metal or a magnet, or held hydrogen."}, "notes": ["The conductivity is a mean over directions, for the perfect lattice as it is at 0 K, whether or not that survives to this temperature.", "The force constants were fitted to the forces in 70 randomly displaced supercells, with Born charges found by perturbation theory with PBEsol, on the crystal as relaxed in that.", "The forces are those of the ferromagnetic state that was calculated, at 0 K. Heat that the spins carry is left out, and so is their scattering of phonons. That scattering would lower the lattice's part, above all where the spins are disordered. In our test at 300 K, MnF₂, MnO and MnTe, and NiO and Fe₂O₃ with a U, came out at 0.7 to 1.4 times their measured conductivities, but Cr₂O₃ at 3.4 times.", "The strongest bonds set the cubic forces' share, which says little of a loosely held atom.", "The carriers' medians are weighted by the heat that each mode carries, and that of the free path needn't be the product of the other two. These medians follow whichever modes still carry the heat, so more scattering can raise them.", "Branches are counted from the lowest at each wavevector.", "The phonons' mesh has 325 wavevectors, and a listed mode's share of the heat is that of all its equivalent wavevectors together. The modes nearest Γ also stand for the longer waves that the mesh misses, so their shares, and those of the lowest frequencies, depend on the mesh.", "Tunnelling between branches is in the conductivity, and is left out of the shares of the heat and of the medians.", "An element's sites are numbered in the order in which the structure lists them.", "The heat capacity and the diffusivity too are the vibrations' alone.", "Wavevectors q are in the reciprocal axes of the conventional cell.", "The remaining notes are on the crystal's structure and ground state.", "The gap in r²SCAN is typically 20 to 30% too narrow, by our tests.", "r²SCAN can choose the wrong magnetic order, or give one to a crystal that really has none."], "caution": "The crystal's structure or ground state is in some doubt; see the notes after the results.", "values": {"conductivity_W_per_m_K": 3.3, "conductivity_by_axis_W_per_m_K": {"a": 2.2, "b": 4.3, "c": 3.1}, "principal_conductivities_W_per_m_K": [2.2, 3.3, 4.3], "isotopically_pure_conductivity_W_per_m_K": 3.3, "conductivity_in_100_nm_grains_W_per_m_K": 2.2, "conductivity_by_axis_within_one_100_nm_grain_W_per_m_K": {"a": 1.5, "b": 3.2, "c": 1.9}, "frequency_below_which_heat_is_carried_in_100_nm_grains_cm-1": {"50%": 58, "90%": 111}, "percent_of_heat_by_the_lowest_three_branches_in_100_nm_grains": 45, "lattice_thermal_diffusivity_mm2_per_s": 1.9, "isochoric_heat_capacity_MJ_per_m3_K": 1.72, "heat_carriers": {"median_free_path_nm": 34, "median_speed_km_per_s": 2.1, "median_lifetime_ps": 15, "percent_of_heat_capacity_that_carries_half_the_heat": 0.96}, "frequency_below_which_heat_is_carried_cm-1": {"50%": 44, "90%": 98}, "percent_of_heat_by_frequency_cm-1": {"0 to 20": 8, "20 to 40": 35, "40 to 60": 23, "60 to 80": 14, "80 to 100": 11, "100 to 120": 4, "120 to 140": 3, "over 140": 3}, "percent_of_heat_by_branch": {"1": 15, "2": 21, "3": 22, "4": 5, "5": 3, "6": 4, "7 to 60": 30}, "modes_that_carry_the_most_heat": [{"branch": 3, "at": "q = (0, 0, 1/5)", "equivalent_wavevectors": 2, "frequency_cm-1": 30, "speed_km_per_s": 4.7, "lifetime_ps": 68, "percent_of_heat": 4.9}, {"branch": 3, "at": "q = (0, 1/13, 0)", "equivalent_wavevectors": 2, "frequency_cm-1": 30, "speed_km_per_s": 4.5, "lifetime_ps": 51, "percent_of_heat": 3.7}, {"branch": 3, "at": "q = (0, 1/13, 1/5)", "equivalent_wavevectors": 4, "frequency_cm-1": 41, "speed_km_per_s": 4.2, "lifetime_ps": 27, "percent_of_heat": 2.8}, {"branch": 3, "at": "q = (1/5, 0, 0)", "equivalent_wavevectors": 2, "frequency_cm-1": 29, "speed_km_per_s": 4.4, "lifetime_ps": 39, "percent_of_heat": 2.5}, {"branch": 2, "at": "q = (1/5, 1/13, 0)", "equivalent_wavevectors": 4, "frequency_cm-1": 25, "speed_km_per_s": 2.6, "lifetime_ps": 50, "percent_of_heat": 2.0}, {"branch": 3, "at": "q = (1/5, 1/13, 0)", "equivalent_wavevectors": 4, "frequency_cm-1": 38, "speed_km_per_s": 3.9, "lifetime_ps": 21, "percent_of_heat": 1.9}, {"branch": 2, "at": "q = (0, 1/13, 1/5)", "equivalent_wavevectors": 4, "frequency_cm-1": 24, "speed_km_per_s": 2.5, "lifetime_ps": 51, "percent_of_heat": 1.9}, {"branch": 1, "at": "q = (0, 0, 1/5)", "equivalent_wavevectors": 2, "frequency_cm-1": 16, "speed_km_per_s": 2.5, "lifetime_ps": 85, "percent_of_heat": 1.7}], "heat_capacity_weighted_anharmonic_linewidth_percent_of_frequency": 1.7, "cubic_forces_at_classical_thermal_displacements_percent_of_harmonic": 16, "four_phonon_percent_of_heat_carrying_phonons_scattering": 5, "tunnelling_percent_of_conductivity": 6}, "structure": {"cell": {"a": 10.881, "b": 3.884, "c": 11.114, "beta": 109.04}, "sites": [["Gd", "2e", 0.0472, 0.25, 0.1941], ["Lu", "2e", 0.161, 0.25, 0.5859], ["Lu", "2e", 0.4383, 0.25, 0.333], ["Lu", "2e", 0.6815, 0.25, 0.0014], ["S", "2e", 0.1153, 0.25, 0.9635], ["S", "2e", 0.3948, 0.25, 0.5602], ["S", "2e", 0.4769, 0.25, 0.1126], ["S", "2e", 0.7379, 0.25, 0.7728], ["S", "2e", 0.8038, 0.25, 0.2507], ["S", "2e", 0.9188, 0.25, 0.5945]], "relaxed_in": "r²SCAN", "starting_structure": "a measured one from the Crystallography Open Database"}, "ground_state": {"method": "r²SCAN", "program": "dft", "energy_above_hull_meV_per_atom": 3, "magnetic_order": "ferromagnetic", "kind_of_order_is_decided_in_this_method": false}, "notes_on_the_results": {"notes": ["The direction of the lowest principal value lies 5° from a.", "The conductivity would be 5% higher without four-phonon scattering, and 2% lower in the relaxation-time approximation.", "Our own correction for the longest sound waves, which phono3py's mesh samples poorly, gives 13% of the conductivity.", "The grains' walls are taken to scatter every phonon. The conductivity in grains includes 0.20 W/(m K) of tunnelling, which was calculated again with the walls' scattering added to the modes' widths. The values by axis within one grain include tunnelling.", "Tunnelling isn't calculated again for the mean values without four-phonon scattering and with one isotope of each element, but is held at 0.20 W/(m K).", "By the fitted force constants, the lowest optical mode at Γ is 41 cm⁻¹, moving the atoms mostly along b, with 79% of its kinetic energy on Lu (43% on Lu1 and 24% on Lu3) and 18% on S; and the lowest mode of the waves that double the cell, at q = (1/2, 0, 0), is 27 cm⁻¹, moving the atoms mostly along b, with 56% of its kinetic energy on Lu (51% on Lu1), 23% on Gd and 20% on S. Under 40 cm⁻¹ the fit can be off by tens of cm⁻¹, and can hide a weak instability. A mode can be low because its atoms are heavy, so these shares needn't show which atom is held most loosely.", "A separate calculation of its harmonic spectrum, by frozen waves, found no imaginary mode at its own wavevectors.", "The remaining notes are on the crystal's structure and ground state.", "The magnetic order is undecided, since the lowest states are too close to rank with confidence.", "The gap depends on the order: in r²SCAN and on the same k-points, another state, with opposed spins and no net moment, has a gap that is 0.05 eV wider."]}, "run_times": {"this_property": ["Drawing of randomly displaced supercells: 1 s on 4 vCPUs (AMD EPYC).", "r²SCAN single point, 74 runs (spin-polarised): from 35 s (60 atoms, 5 k-points) to 3.5 min (100 atoms, 12 k-points) on 16 vCPUs, summing to 1.8 h.", "PBEsol single point (20 atoms, 24 k-points, spin-polarised): 29 s on 4 vCPUs (AMD EPYC).", "PBEsol single point, 2 runs (20 atoms, spin-polarised): 19 s (90 k-points) and 26 s (128 k-points) on 16 vCPUs (AMD EPYC).", "PBEsol relaxation (20 atoms, 48 k-points, spin-polarised, 6 steps): 26 s on 16 vCPUs (AMD EPYC).", "PBEsol single point with band energies, 2 runs (20 atoms, 90 k-points, spin-polarised): 18 s (bands at 5 k-points) and 54 s (bands at 114 k-points) on 16 vCPUs (AMD EPYC).", "PBEsol DFPT permittivity and Born charges with their ground state (20 atoms, 56 k-points, further k-points of its own for the field's response, spin-polarised): 3.5 min on 16 vCPUs (AMD EPYC).", "phono3py and FourPhonon, phonon Boltzmann transport with three-phonon scattering and randomly sampled four-phonon processes, after a fit of force constants to given forces (20 atoms, 325 three-phonon q-points): 8.4 min on 16 vCPUs (AMD EPYC).", "Together these used 33 vCPU-hours."]}}